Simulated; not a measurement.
{"material": "amorphous Ti₀.₉Ga₀.₁O₁.₉₅ on 4H-SiC", "family": "amorphous insulators on GaN and silicon carbide", "design": {"channel": "4H-SiC", "host": "Ti", "guest": "Ga", "share": 0.1, "nitrogen": 0}, "what": "one periodic stack of amorphous Ti₀.₉Ga₀.₁O₁.₉₅ and 4H-SiC(0001), with two interfaces", "formula": "Ga4Ti31C120H24O80Si120", "method": "Quenched from the melt with the learned potential PET-MAD, and partly relaxed in r²SCAN with the channel's inner planes held. The barriers use this stack's line-up, HSE06 edges for the channel, and dielectric-dependent PBE0 edges for the vibrating glass. The channel is two mirrored halves, whose backs are capped with hydrogen and face each other across a gap.", "check_against_measurements": {"summary": "Barriers for holes were compared with 18 photoemission values from three groups, mostly of simple oxides on GaN. A change of insulator within one group's values was 0.63 eV off, against 1.03 eV for predicting no change, but among the metal oxides alone it was hardly better than predicting no change. Barriers for electrons failed the same check (1.6 eV off, no better than no change), and oxynitrides, the interface's own dipole and the other properties are unchecked.", "properties": {"barrier for holes": {"bar": "missed, with an error in a change of 0.63 eV, where 0.5 was allowed and predicting no change gives 1.03", "least_change_taken_as_resolved": "0.65 eV"}}, "failed": {"barrier for electrons": "an error in a change of 1.63 eV, against a bar of 0.50 and 1.60 for predicting no change"}}, "known_limit": "Against 12 measured cases on GaN and SiC, ten of this method's conduction edges were within about 0.8 eV, as often high as low. MgO's was about 3 eV too low, and that of an oxide of Al and Ti 1.5 eV too high. So a change in the barrier for electrons between insulators was no better than predicting none.", "caveats": ["By our own rule, a cell is partly crystallised if its cations' strongest Bragg peak is over half a perfect crystal's. Glassy ones have 0.15 to 0.4 of it, and some lie between.", "The hybrid's gaps of these glasses can miss those of real films by about 2 eV either way. Silica's is 9.9 eV against a measured 8.9 (Afanas'ev and Stesmans, 2000), and MgO's barriers on GaN are 2.3 eV for holes and 0.1 for electrons, against a measured 1.2 and 2.8 (Supardan and colleagues, 2019)."], "quench_ps": 13.8, "partly_crystallised": false, "strongest_bragg_peak_of_the_cations": 0.308, "barriers_ev": {"electrons": -0.379, "holes": 2.015}, "r2scan_gap_at_one_k_point_ev": 1.777, "largest_force_left_ev_angstrom": 0.11, "structure_from_learned_potential": {"lattice_angstrom": [[9.228, 5.328, 0.0], [-9.228, 5.328, 0.0], [0.0, 0.0, 45.789]], "sites_fractional": [["Si", 0.9951, 0.4972, 0.6], ["Si", 0.1619, 0.8259, 0.6008], ["Si", 0.0001, 0.0061, 0.5994], ["Si", 0.1659, 0.337, 0.5977], ["Si", 0.3348, 0.6662, 0.5968], ["Si", 0.3315, 0.1683, 0.5976], ["Si", 0.4982, 0.4966, 0.5983], ["Si", 0.6646, 0.8289, 0.5981], ["Si", 0.501, 0.9978, 0.5976], ["Si", 0.6647, 0.3299, 0.5993], ["Si", 0.827, 0.6646, 0.5993], ["Si", 0.8316, 0.1652, 0.598], ["C", 0.1637, 0.6625, 0.5855], ["C", 0.3296, 0.9964, 0.5866], ["C", 0.1658, 0.1691, 0.5843], ["C", 0.334, 0.4995, 0.5841], ["C", 0.5002, 0.832, 0.5837], ["C", 0.5006, 0.3323, 0.5846], ["C", 0.6633, 0.6635, 0.5843], ["C", 0.8307, 0.9976, 0.585], ["C", 0.6655, 0.1656, 0.5843], ["C", 0.8314, 0.4996, 0.5857], ["C", 0.9981, 0.8337, 0.587], ["C", 0.9978, 0.334, 0.5847], ["Si", 0.1655, 0.6657, 0.5439], ["Si", 0.3322, 0.9989, 0.5442], ["Si", 0.1663, 0.1671, 0.5434], ["Si", 0.3336, 0.4998, 0.5432], ["Si", 0.5004, 0.8332, 0.5431], ["Si", 0.5005, 0.3334, 0.5435], ["Si", 0.666, 0.6659, 0.5434], ["Si", 0.8328, 0.9995, 0.5437], ["Si", 0.6665, 0.1667, 0.5435], ["Si", 0.833, 0.4999, 0.5441], ["Si", 0.9998, 0.8335, 0.5446], ["Si", 0.9996, 0.3339, 0.5436], ["C", 0.1667, 0.5, 0.5299], ["C", 0.3333, 0.8333, 0.5299], ["C", 0.1667, 1.0, 0.5299], ["C", 0.3333, 0.3333, 0.5299], ["C", 0.5, 0.6667, 0.5299], ["C", 0.5, 0.1667, 0.5299], ["C", 0.6667, 0.5, 0.5299], ["C", 0.8333, 0.8333, 0.5299], ["C", 0.6667, 1.0, 0.5299], ["C", 0.8333, 0.3333, 0.5299], ["C", 0.0, 0.6667, 0.5299], ["C", 0.0, 0.1667, 0.5299], ["Si", 0.1667, 0.5, 0.4885], ["Si", 0.3333, 0.8333, 0.4885], ["Si", 0.1667, 1.0, 0.4885], ["Si", 0.3333, 0.3333, 0.4885], ["Si", 0.5, 0.6667, 0.4885], ["Si", 0.5, 0.1667, 0.4885], ["Si", 0.6667, 0.5, 0.4885], ["Si", 0.8333, 0.8333, 0.4885], ["Si", 0.6667, 1.0, 0.4885], ["Si", 0.8333, 0.3333, 0.4885], ["Si", 0.0, 0.6667, 0.4885], ["Si", 0.0, 0.1667, 0.4885], ["C", 0.1667, 0.6667, 0.4747], ["C", 0.3333, 0.0, 0.4747], ["C", 0.1667, 0.1667, 0.4747], ["C", 0.3333, 0.5, 0.4747], ["C", 0.5, 0.8333, 0.4747], ["C", 0.5, 0.3333, 0.4747], ["C", 0.6667, 0.6667, 0.4747], ["C", 0.8333, 0.0, 0.4747], ["C", 0.6667, 0.1667, 0.4747], ["C", 0.8333, 0.5, 0.4747], ["C", 0.0, 0.8333, 0.4747], ["C", 0.0, 0.3333, 0.4747], ["Si", 0.1667, 0.6667, 0.4335], ["Si", 0.3333, 0.0, 0.4335], ["Si", 0.1667, 0.1667, 0.4335], ["Si", 0.3333, 0.5, 0.4335], ["Si", 0.5, 0.8333, 0.4335], ["Si", 0.5, 0.3333, 0.4335], ["Si", 0.6667, 0.6667, 0.4335], ["Si", 0.8333, 0.0, 0.4335], ["Si", 0.6667, 0.1667, 0.4335], ["Si", 0.8333, 0.5, 0.4335], ["Si", 0.0, 0.8333, 0.4335], ["Si", 0.0, 0.3333, 0.4335], ["C", 1.0, 0.5, 0.4199], ["C", 0.1667, 0.8333, 0.4199], ["C", 0.0, 0.0, 0.4199], ["C", 0.1667, 0.3333, 0.4199], ["C", 0.3333, 0.6667, 0.4199], ["C", 0.3333, 0.1667, 0.4199], ["C", 0.5, 0.5, 0.4199], ["C", 0.6667, 0.8333, 0.4199], ["C", 0.5, 1.0, 0.4199], ["C", 0.6667, 0.3333, 0.4199], ["C", 0.8333, 0.6667, 0.4199], ["C", 0.8333, 0.1667, 0.4199], ["Si", 1.0, 0.5, 0.3785], ["Si", 0.1667, 0.8333, 0.3785], ["Si", 0.0, 0.0, 0.3785], ["Si", 0.1667, 0.3333, 0.3785], ["Si", 0.3333, 0.6667, 0.3785], ["Si", 0.3333, 0.1667, 0.3785], ["Si", 0.5, 0.5, 0.3785], ["Si", 0.6667, 0.8333, 0.3785], ["Si", 0.5, 1.0, 0.3785], ["Si", 0.6667, 0.3333, 0.3785], ["Si", 0.8333, 0.6667, 0.3785], ["Si", 0.8333, 0.1667, 0.3785], ["C", 0.1667, 0.6667, 0.3648], ["C", 0.3333, 0.0, 0.3648], ["C", 0.1667, 0.1667, 0.3648], ["C", 0.3333, 0.5, 0.3648], ["C", 0.5, 0.8333, 0.3648], ["C", 0.5, 0.3333, 0.3648], ["C", 0.6667, 0.6667, 0.3648], ["C", 0.8333, 0.0, 0.3648], ["C", 0.6667, 0.1667, 0.3648], ["C", 0.8333, 0.5, 0.3648], ["C", 0.0, 0.8333, 0.3648], ["C", 0.0, 0.3333, 0.3648], ["H", 0.1667, 0.6667, 0.3414], ["H", 0.3333, 0.0, 0.3414], ["H", 0.1667, 0.1667, 0.3414], ["H", 0.3333, 0.5, 0.3414], ["H", 0.5, 0.8333, 0.3414], ["H", 0.5, 0.3333, 0.3414], ["H", 0.6667, 0.6667, 0.3414], ["H", 0.8333, 0.0, 0.3414], ["H", 0.6667, 0.1667, 0.3414], ["H", 0.8333, 0.5, 0.3414], ["H", 0.0, 0.8333, 0.3414], ["H", 0.0, 0.3333, 0.3414], ["Si", 0.0028, 0.5049, 0.0007], ["Si", 0.1692, 0.8401, 0.9991], ["Si", 0.9974, 0.9984, 0.9987], ["Si", 0.1652, 0.3382, 0.9991], ["Si", 0.3328, 0.6681, 0.0007], ["Si", 0.331, 0.1714, 0.0002], ["Si", 0.5001, 0.5058, 0.9993], ["Si", 0.6656, 0.8375, 0.9991], ["Si", 0.4982, 0.0091, 0.9986], ["Si", 0.6709, 0.3403, 0.9997], ["Si", 0.838, 0.67, 0.9992], ["Si", 0.8287, 0.1701, 0.9981], ["C", 0.1684, 0.6721, 0.0138], ["C", 0.3334, 0.0053, 0.0139], ["C", 0.1632, 0.1695, 0.0129], ["C", 0.3331, 0.5016, 0.0143], ["C", 0.4993, 0.8396, 0.0127], ["C", 0.501, 0.3386, 0.0126], ["C", 0.6692, 0.6711, 0.0128], ["C", 0.8322, 0.004, 0.0123], ["C", 0.6651, 0.1704, 0.0136], ["C", 0.8358, 0.5042, 0.0142], ["C", 0.0015, 0.8357, 0.0139], ["C", 0.9973, 0.3345, 0.0132], ["Si", 0.1669, 0.6678, 0.0549], ["Si", 0.3335, 0.0007, 0.0549], ["Si", 0.1657, 0.167, 0.0545], ["Si", 0.3333, 0.4999, 0.0551], ["Si", 0.5, 0.8349, 0.0545], ["Si", 0.5002, 0.3344, 0.0545], ["Si", 0.6673, 0.6676, 0.0544], ["Si", 0.8331, 0.0008, 0.0542], ["Si", 0.6663, 0.167, 0.0547], ["Si", 0.8338, 0.5008, 0.055], ["Si", 0.0003, 0.8336, 0.0548], ["Si", 0.9992, 0.333, 0.0546], ["C", 0.1667, 0.5, 0.0686], ["C", 0.3333, 0.8333, 0.0686], ["C", 0.1667, 1.0, 0.0686], ["C", 0.3333, 0.3333, 0.0686], ["C", 0.5, 0.6667, 0.0686], ["C", 0.5, 0.1667, 0.0686], ["C", 0.6667, 0.5, 0.0686], ["C", 0.8333, 0.8333, 0.0686], ["C", 0.6667, 1.0, 0.0686], ["C", 0.8333, 0.3333, 0.0686], ["C", 0.0, 0.6667, 0.0686], ["C", 0.0, 0.1667, 0.0686], ["Si", 0.1667, 0.5, 0.11], ["Si", 0.3333, 0.8333, 0.11], ["Si", 0.1667, 1.0, 0.11], ["Si", 0.3333, 0.3333, 0.11], ["Si", 0.5, 0.6667, 0.11], ["Si", 0.5, 0.1667, 0.11], ["Si", 0.6667, 0.5, 0.11], ["Si", 0.8333, 0.8333, 0.11], ["Si", 0.6667, 1.0, 0.11], ["Si", 0.8333, 0.3333, 0.11], ["Si", 0.0, 0.6667, 0.11], ["Si", 0.0, 0.1667, 0.11], ["C", 0.1667, 0.6667, 0.1237], ["C", 0.3333, 0.0, 0.1237], ["C", 0.1667, 0.1667, 0.1237], ["C", 0.3333, 0.5, 0.1237], ["C", 0.5, 0.8333, 0.1237], ["C", 0.5, 0.3333, 0.1237], ["C", 0.6667, 0.6667, 0.1237], ["C", 0.8333, 0.0, 0.1237], ["C", 0.6667, 0.1667, 0.1237], ["C", 0.8333, 0.5, 0.1237], ["C", 0.0, 0.8333, 0.1237], ["C", 0.0, 0.3333, 0.1237], ["Si", 0.1667, 0.6667, 0.165], ["Si", 0.3333, 0.0, 0.165], ["Si", 0.1667, 0.1667, 0.165], ["Si", 0.3333, 0.5, 0.165], ["Si", 0.5, 0.8333, 0.165], ["Si", 0.5, 0.3333, 0.165], ["Si", 0.6667, 0.6667, 0.165], ["Si", 0.8333, 0.0, 0.165], ["Si", 0.6667, 0.1667, 0.165], ["Si", 0.8333, 0.5, 0.165], ["Si", 0.0, 0.8333, 0.165], ["Si", 0.0, 0.3333, 0.165], ["C", 1.0, 0.5, 0.1786], ["C", 0.1667, 0.8333, 0.1786], ["C", 0.0, 0.0, 0.1786], ["C", 0.1667, 0.3333, 0.1786], ["C", 0.3333, 0.6667, 0.1786], ["C", 0.3333, 0.1667, 0.1786], ["C", 0.5, 0.5, 0.1786], ["C", 0.6667, 0.8333, 0.1786], ["C", 0.5, 1.0, 0.1786], ["C", 0.6667, 0.3333, 0.1786], ["C", 0.8333, 0.6667, 0.1786], ["C", 0.8333, 0.1667, 0.1786], ["Si", 1.0, 0.5, 0.22], ["Si", 0.1667, 0.8333, 0.22], ["Si", 0.0, 0.0, 0.22], ["Si", 0.1667, 0.3333, 0.22], ["Si", 0.3333, 0.6667, 0.22], ["Si", 0.3333, 0.1667, 0.22], ["Si", 0.5, 0.5, 0.22], ["Si", 0.6667, 0.8333, 0.22], ["Si", 0.5, 1.0, 0.22], ["Si", 0.6667, 0.3333, 0.22], ["Si", 0.8333, 0.6667, 0.22], ["Si", 0.8333, 0.1667, 0.22], ["C", 0.1667, 0.6667, 0.2337], ["C", 0.3333, 0.0, 0.2337], ["C", 0.1667, 0.1667, 0.2337], ["C", 0.3333, 0.5, 0.2337], ["C", 0.5, 0.8333, 0.2337], ["C", 0.5, 0.3333, 0.2337], ["C", 0.6667, 0.6667, 0.2337], ["C", 0.8333, 0.0, 0.2337], ["C", 0.6667, 0.1667, 0.2337], ["C", 0.8333, 0.5, 0.2337], ["C", 0.0, 0.8333, 0.2337], ["C", 0.0, 0.3333, 0.2337], ["H", 0.1667, 0.6667, 0.2571], ["H", 0.3333, 0.0, 0.2571], ["H", 0.1667, 0.1667, 0.2571], ["H", 0.3333, 0.5, 0.2571], ["H", 0.5, 0.8333, 0.2571], ["H", 0.5, 0.3333, 0.2571], ["H", 0.6667, 0.6667, 0.2571], ["H", 0.8333, 0.0, 0.2571], ["H", 0.6667, 0.1667, 0.2571], ["H", 0.8333, 0.5, 0.2571], ["H", 0.0, 0.8333, 0.2571], ["H", 0.0, 0.3333, 0.2571], ["Ti", 0.1803, 0.4953, 0.9369], ["O", 0.578, 0.6531, 0.9061], ["O", 0.6654, 0.3206, 0.635], ["O", 0.1463, 0.7903, 0.6363], ["Ti", 0.6659, 0.1811, 0.9394], ["O", 0.4959, 0.491, 0.6348], ["O", 0.0728, 0.501, 0.7962], ["O", 0.7977, 0.9337, 0.8524], ["Ti", 0.5108, 0.675, 0.9422], ["Ti", 0.0705, 0.1829, 0.6632], ["Ti", 0.8, 0.5659, 0.8294], ["O", 0.5377, 0.0814, 0.7895], ["O", 0.3628, 0.5417, 0.8024], ["Ga", 0.0809, 0.0734, 0.7298], ["Ti", 0.428, 0.6297, 0.7599], ["O", 0.512, 0.7675, 0.7318], ["O", 0.8271, 0.0791, 0.8], ["O", 0.5074, 0.519, 0.7555], ["Ti", 0.3073, 0.523, 0.662], ["O", 0.9655, 0.251, 0.6836], ["O", 0.1176, 0.823, 0.6957], ["O", 0.6542, 0.1029, 0.9048], ["O", 0.3519, 0.644, 0.9156], ["O", 0.2637, 0.0958, 0.7346], ["Ti", 0.6094, 0.4361, 0.7711], ["O", 0.1994, 0.3932, 0.9039], ["O", 0.9122, 0.3869, 0.7386], ["O", 0.7846, 0.6586, 0.8605], ["O", 0.404, 0.1358, 0.8426], ["O", 0.3222, 0.1695, 0.9648], ["O", 0.0178, 0.5148, 0.9651], ["O", 0.0778, 0.7018, 0.7527], ["Ti", 0.735, 0.7801, 0.8787], ["O", 0.839, 0.1741, 0.6334], ["O", 0.6972, 0.1556, 0.8404], ["O", 0.9766, 0.8825, 0.7458], ["O", 0.3979, 0.8814, 0.6868], ["O", 0.4987, 0.5241, 0.9636], ["O", 0.0334, 0.483, 0.9137], ["Ti", 0.3887, 0.1026, 0.766], ["O", 0.2432, 0.5456, 0.747], ["Ti", 0.0513, 0.819, 0.7771], ["Ti", 0.0806, 0.6598, 0.6676], ["Ti", 0.4484, 0.2502, 0.8753], ["O", 0.1859, 0.5774, 0.6792], ["O", 0.0726, 0.0659, 0.6902], ["O", 0.756, 0.3617, 0.9142], ["Ti", 0.6673, 0.6537, 0.6618], ["O", 0.7413, 0.2745, 0.6924], ["O", 0.3494, 0.6702, 0.6327], ["O", 0.6098, 0.4607, 0.6832], ["Ti", 0.9783, 0.8492, 0.9339], ["O", 0.9533, 0.6765, 0.915], ["O", 0.7979, 0.7526, 0.6912], ["Ti", 0.3766, 0.5437, 0.8838], ["O", 0.4398, 0.1611, 0.9104], ["O", 0.4229, 0.9913, 0.7359], ["O", 0.4102, 0.1512, 0.684], ["O", 0.7829, 0.5745, 0.7388], ["Ti", 0.0729, 0.5266, 0.7586], ["O", 0.2874, 0.3411, 0.6772], ["Ga", 0.1788, 0.4534, 0.8202], ["Ti", 0.308, 0.9849, 0.7034], ["O", 0.8037, 0.1683, 0.9626], ["O", 0.4885, 0.6561, 0.6759], ["O", 0.2271, 0.9681, 0.7859], ["O", 0.5587, 0.8039, 0.7882], ["O", 0.8, 0.6597, 0.635], ["O", 0.6536, 0.8095, 0.6343], ["O", 0.8551, 0.666, 0.9637], ["Ti", 0.5513, 0.9341, 0.7168], ["O", 0.182, 0.86, 0.9637], ["O", 0.9854, 0.9738, 0.9641], ["O", 0.7077, 0.0652, 0.7409], ["O", 0.008, 0.1873, 0.7398], ["O", 0.7197, 0.3994, 0.8027], ["O", 0.8567, 0.8655, 0.9085], ["Ti", 0.8622, 0.1172, 0.8383], ["O", 0.0086, 0.041, 0.6342], ["O", 0.6544, 0.5903, 0.8077], ["O", 0.527, 0.6916, 0.855], ["O", 0.9467, 0.7083, 0.8081], ["Ti", 0.4333, 0.3073, 0.6633], ["O", 0.6353, 0.3448, 0.8586], ["Ti", 0.7539, 0.2667, 0.8785], ["O", 0.2331, 0.5388, 0.8571], ["Ti", 0.0523, 0.4, 0.8777], ["O", 0.3332, 0.6546, 0.9653], ["O", 0.513, 0.9817, 0.6329], ["O", 0.4537, 0.2701, 0.7885], ["Ti", 0.575, 0.2146, 0.8221], ["O", 0.6625, 0.9595, 0.6841], ["Ti", 0.918, 0.7266, 0.7149], ["Ti", 0.5422, 0.6713, 0.8174], ["O", 0.977, 0.4915, 0.637], ["O", 0.1706, 0.3581, 0.6335], ["Ti", 0.8859, 0.5241, 0.9366], ["O", 0.1628, 0.3562, 0.9639], ["O", 0.8976, 0.2117, 0.88], ["O", 0.6907, 0.3518, 0.9644], ["O", 0.0567, 0.2767, 0.8364], ["Ga", 0.8164, 0.3057, 0.6547], ["Ti", 0.714, 0.4144, 0.7105], ["Ti", 0.8807, 0.2206, 0.7212], ["O", 0.3345, 0.1892, 0.6329], ["Ga", 0.6597, 0.0079, 0.7807], ["O", 0.1536, 0.977, 0.9168], ["Ti", 0.3092, 0.0353, 0.9392], ["Ti", 0.5212, 0.8545, 0.658], ["O", 0.9089, 0.571, 0.6908], ["O", 0.4038, 0.3906, 0.8732], ["O", 0.5879, 0.3086, 0.7406], ["O", 0.495, 0.0351, 0.9622], ["O", 0.6463, 0.8274, 0.9634], ["O", 0.9165, 0.4417, 0.8611]]}, "structure_after_r2scan": {"lattice_angstrom": [[9.228, 5.328, 0.0], [-9.228, 5.328, 0.0], [0.0, 0.0, 45.789]], "sites_fractional": [["Si", 0.9969, 0.4964, 0.599], ["Si", 0.1633, 0.8247, 0.6007], ["Si", 0.002, 0.0034, 0.5998], ["Si", 0.1668, 0.3337, 0.5985], ["Si", 0.3356, 0.6656, 0.5975], ["Si", 0.3313, 0.166, 0.5984], ["Si", 0.4994, 0.4969, 0.5982], ["Si", 0.6665, 0.8289, 0.5983], ["Si", 0.5019, 0.9969, 0.5978], ["Si", 0.6617, 0.3293, 0.5983], ["Si", 0.8283, 0.664, 0.5989], ["Si", 0.8316, 0.1654, 0.5985], ["C", 0.1654, 0.6623, 0.5854], ["C", 0.3307, 0.9959, 0.5868], ["C", 0.1664, 0.1669, 0.5846], ["C", 0.3338, 0.4984, 0.5847], ["C", 0.5011, 0.8312, 0.584], ["C", 0.4982, 0.331, 0.5845], ["C", 0.6644, 0.6634, 0.5842], ["C", 0.8328, 0.9981, 0.5858], ["C", 0.6652, 0.1654, 0.5843], ["C", 0.8311, 0.498, 0.5855], ["C", 0.9994, 0.8324, 0.5869], ["C", 0.9995, 0.3322, 0.585], ["Si", 0.1661, 0.6656, 0.5438], ["Si", 0.3324, 0.9989, 0.5443], ["Si", 0.1664, 0.1668, 0.5436], ["Si", 0.3334, 0.4996, 0.5435], ["Si", 0.5005, 0.8329, 0.5432], ["Si", 0.4998, 0.333, 0.5434], ["Si", 0.666, 0.666, 0.5433], ["Si", 0.8332, 0.9996, 0.544], ["Si", 0.6664, 0.1665, 0.5434], ["Si", 0.8328, 0.4996, 0.5439], ["Si", 0.0, 0.8333, 0.5445], ["Si", 0.0001, 0.3333, 0.5437], ["C", 0.1667, 0.5, 0.5299], ["C", 0.3333, 0.8333, 0.5299], ["C", 0.1667, 1.0, 0.5299], ["C", 0.3333, 0.3333, 0.5299], ["C", 0.5, 0.6667, 0.5299], ["C", 0.5, 0.1667, 0.5299], ["C", 0.6667, 0.5, 0.5299], ["C", 0.8333, 0.8333, 0.5299], ["C", 0.6667, 1.0, 0.5299], ["C", 0.8333, 0.3333, 0.5299], ["C", 0.0, 0.6667, 0.5299], ["C", 0.0, 0.1667, 0.5299], ["Si", 0.1667, 0.5, 0.4885], ["Si", 0.3333, 0.8333, 0.4885], ["Si", 0.1667, 1.0, 0.4885], ["Si", 0.3333, 0.3333, 0.4885], ["Si", 0.5, 0.6667, 0.4885], ["Si", 0.5, 0.1667, 0.4885], ["Si", 0.6667, 0.5, 0.4885], ["Si", 0.8333, 0.8333, 0.4885], ["Si", 0.6667, 1.0, 0.4885], ["Si", 0.8333, 0.3333, 0.4885], ["Si", 0.0, 0.6667, 0.4885], ["Si", 0.0, 0.1667, 0.4885], ["C", 0.1667, 0.6667, 0.4747], ["C", 0.3333, 0.0, 0.4747], ["C", 0.1667, 0.1667, 0.4747], ["C", 0.3333, 0.5, 0.4747], ["C", 0.5, 0.8333, 0.4747], ["C", 0.5, 0.3333, 0.4747], ["C", 0.6667, 0.6667, 0.4747], ["C", 0.8333, 0.0, 0.4747], ["C", 0.6667, 0.1667, 0.4747], ["C", 0.8333, 0.5, 0.4747], ["C", 0.0, 0.8333, 0.4747], ["C", 0.0, 0.3333, 0.4747], ["Si", 0.1667, 0.6667, 0.4335], ["Si", 0.3333, 0.0, 0.4335], ["Si", 0.1667, 0.1667, 0.4335], ["Si", 0.3333, 0.5, 0.4335], ["Si", 0.5, 0.8333, 0.4335], ["Si", 0.5, 0.3333, 0.4335], ["Si", 0.6667, 0.6667, 0.4335], ["Si", 0.8333, 0.0, 0.4335], ["Si", 0.6667, 0.1667, 0.4335], ["Si", 0.8333, 0.5, 0.4335], ["Si", 0.0, 0.8333, 0.4335], ["Si", 0.0, 0.3333, 0.4335], ["C", 1.0, 0.5, 0.4199], ["C", 0.1667, 0.8333, 0.4199], ["C", 0.0, 0.0, 0.4199], ["C", 0.1667, 0.3333, 0.4199], ["C", 0.3333, 0.6667, 0.4199], ["C", 0.3333, 0.1667, 0.4199], ["C", 0.5, 0.5, 0.4199], ["C", 0.6667, 0.8333, 0.4199], ["C", 0.5, 1.0, 0.4199], ["C", 0.6667, 0.3333, 0.4199], ["C", 0.8333, 0.6667, 0.4199], ["C", 0.8333, 0.1667, 0.4199], ["Si", 1.0, 0.5, 0.3785], ["Si", 0.1667, 0.8333, 0.3785], ["Si", 0.0, 0.0, 0.3785], ["Si", 0.1667, 0.3333, 0.3785], ["Si", 0.3333, 0.6667, 0.3785], ["Si", 0.3333, 0.1667, 0.3785], ["Si", 0.5, 0.5, 0.3785], ["Si", 0.6667, 0.8333, 0.3785], ["Si", 0.5, 1.0, 0.3785], ["Si", 0.6667, 0.3333, 0.3785], ["Si", 0.8333, 0.6667, 0.3785], ["Si", 0.8333, 0.1667, 0.3785], ["C", 0.1667, 0.6667, 0.3648], ["C", 0.3333, 0.0, 0.3648], ["C", 0.1667, 0.1667, 0.3648], ["C", 0.3333, 0.5, 0.3648], ["C", 0.5, 0.8333, 0.3648], ["C", 0.5, 0.3333, 0.3648], ["C", 0.6667, 0.6667, 0.3648], ["C", 0.8333, 0.0, 0.3648], ["C", 0.6667, 0.1667, 0.3648], ["C", 0.8333, 0.5, 0.3648], ["C", 0.0, 0.8333, 0.3648], ["C", 0.0, 0.3333, 0.3648], ["H", 0.1667, 0.6667, 0.3414], ["H", 0.3333, 0.0, 0.3414], ["H", 0.1667, 0.1667, 0.3414], ["H", 0.3333, 0.5, 0.3414], ["H", 0.5, 0.8333, 0.3414], ["H", 0.5, 0.3333, 0.3414], ["H", 0.6667, 0.6667, 0.3414], ["H", 0.8333, 0.0, 0.3414], ["H", 0.6667, 0.1667, 0.3414], ["H", 0.8333, 0.5, 0.3414], ["H", 0.0, 0.8333, 0.3414], ["H", 0.0, 0.3333, 0.3414], ["Si", 0.0034, 0.5025, 0.0007], ["Si", 0.1701, 0.8378, 0.9997], ["Si", 0.9979, 0.9964, 0.9991], ["Si", 0.1662, 0.3365, 0.9994], ["Si", 0.3342, 0.6661, 0.0006], ["Si", 0.3317, 0.169, 0.0004], ["Si", 0.5007, 0.503, 0.0], ["Si", 0.6661, 0.8344, 0.9994], ["Si", 0.4992, 0.0058, 0.9997], ["Si", 0.6707, 0.3372, 0.9999], ["Si", 0.8383, 0.6678, 0.9996], ["Si", 0.8302, 0.1673, 0.9996], ["C", 0.1692, 0.6697, 0.0134], ["C", 0.3341, 0.0034, 0.0141], ["C", 0.1641, 0.1678, 0.0127], ["C", 0.3339, 0.5002, 0.0143], ["C", 0.5, 0.8369, 0.0127], ["C", 0.5016, 0.336, 0.0126], ["C", 0.6698, 0.6689, 0.013], ["C", 0.8328, 0.0012, 0.0126], ["C", 0.6661, 0.1687, 0.014], ["C", 0.836, 0.5017, 0.0139], ["C", 0.0022, 0.8338, 0.0139], ["C", 0.9985, 0.3331, 0.0133], ["Si", 0.1671, 0.6674, 0.0549], ["Si", 0.3334, 0.0004, 0.055], ["Si", 0.1658, 0.1667, 0.0545], ["Si", 0.3333, 0.4996, 0.0551], ["Si", 0.4999, 0.8342, 0.0546], ["Si", 0.5003, 0.3338, 0.0546], ["Si", 0.6675, 0.6672, 0.0546], ["Si", 0.8331, 0.0, 0.0544], ["Si", 0.6664, 0.1669, 0.055], ["Si", 0.8338, 0.5002, 0.055], ["Si", 0.0004, 0.8332, 0.0548], ["Si", 0.9994, 0.3328, 0.0548], ["C", 0.1667, 0.5, 0.0686], ["C", 0.3333, 0.8333, 0.0686], ["C", 0.1667, 1.0, 0.0686], ["C", 0.3333, 0.3333, 0.0686], ["C", 0.5, 0.6667, 0.0686], ["C", 0.5, 0.1667, 0.0686], ["C", 0.6667, 0.5, 0.0686], ["C", 0.8333, 0.8333, 0.0686], ["C", 0.6667, 1.0, 0.0686], ["C", 0.8333, 0.3333, 0.0686], ["C", 0.0, 0.6667, 0.0686], ["C", 0.0, 0.1667, 0.0686], ["Si", 0.1667, 0.5, 0.11], ["Si", 0.3333, 0.8333, 0.11], ["Si", 0.1667, 1.0, 0.11], ["Si", 0.3333, 0.3333, 0.11], ["Si", 0.5, 0.6667, 0.11], ["Si", 0.5, 0.1667, 0.11], ["Si", 0.6667, 0.5, 0.11], ["Si", 0.8333, 0.8333, 0.11], ["Si", 0.6667, 1.0, 0.11], ["Si", 0.8333, 0.3333, 0.11], ["Si", 0.0, 0.6667, 0.11], ["Si", 0.0, 0.1667, 0.11], ["C", 0.1667, 0.6667, 0.1237], ["C", 0.3333, 0.0, 0.1237], ["C", 0.1667, 0.1667, 0.1237], ["C", 0.3333, 0.5, 0.1237], ["C", 0.5, 0.8333, 0.1237], ["C", 0.5, 0.3333, 0.1237], ["C", 0.6667, 0.6667, 0.1237], ["C", 0.8333, 0.0, 0.1237], ["C", 0.6667, 0.1667, 0.1237], ["C", 0.8333, 0.5, 0.1237], ["C", 0.0, 0.8333, 0.1237], ["C", 0.0, 0.3333, 0.1237], ["Si", 0.1667, 0.6667, 0.165], ["Si", 0.3333, 0.0, 0.165], ["Si", 0.1667, 0.1667, 0.165], ["Si", 0.3333, 0.5, 0.165], ["Si", 0.5, 0.8333, 0.165], ["Si", 0.5, 0.3333, 0.165], ["Si", 0.6667, 0.6667, 0.165], ["Si", 0.8333, 0.0, 0.165], ["Si", 0.6667, 0.1667, 0.165], ["Si", 0.8333, 0.5, 0.165], ["Si", 0.0, 0.8333, 0.165], ["Si", 0.0, 0.3333, 0.165], ["C", 1.0, 0.5, 0.1786], ["C", 0.1667, 0.8333, 0.1786], ["C", 0.0, 0.0, 0.1786], ["C", 0.1667, 0.3333, 0.1786], ["C", 0.3333, 0.6667, 0.1786], ["C", 0.3333, 0.1667, 0.1786], ["C", 0.5, 0.5, 0.1786], ["C", 0.6667, 0.8333, 0.1786], ["C", 0.5, 1.0, 0.1786], ["C", 0.6667, 0.3333, 0.1786], ["C", 0.8333, 0.6667, 0.1786], ["C", 0.8333, 0.1667, 0.1786], ["Si", 1.0, 0.5, 0.22], ["Si", 0.1667, 0.8333, 0.22], ["Si", 0.0, 0.0, 0.22], ["Si", 0.1667, 0.3333, 0.22], ["Si", 0.3333, 0.6667, 0.22], ["Si", 0.3333, 0.1667, 0.22], ["Si", 0.5, 0.5, 0.22], ["Si", 0.6667, 0.8333, 0.22], ["Si", 0.5, 1.0, 0.22], ["Si", 0.6667, 0.3333, 0.22], ["Si", 0.8333, 0.6667, 0.22], ["Si", 0.8333, 0.1667, 0.22], ["C", 0.1667, 0.6667, 0.2337], ["C", 0.3333, 0.0, 0.2337], ["C", 0.1667, 0.1667, 0.2337], ["C", 0.3333, 0.5, 0.2337], ["C", 0.5, 0.8333, 0.2337], ["C", 0.5, 0.3333, 0.2337], ["C", 0.6667, 0.6667, 0.2337], ["C", 0.8333, 0.0, 0.2337], ["C", 0.6667, 0.1667, 0.2337], ["C", 0.8333, 0.5, 0.2337], ["C", 0.0, 0.8333, 0.2337], ["C", 0.0, 0.3333, 0.2337], ["H", 0.1667, 0.6667, 0.2571], ["H", 0.3333, 0.0, 0.2571], ["H", 0.1667, 0.1667, 0.2571], ["H", 0.3333, 0.5, 0.2571], ["H", 0.5, 0.8333, 0.2571], ["H", 0.5, 0.3333, 0.2571], ["H", 0.6667, 0.6667, 0.2571], ["H", 0.8333, 0.0, 0.2571], ["H", 0.6667, 0.1667, 0.2571], ["H", 0.8333, 0.5, 0.2571], ["H", 0.0, 0.8333, 0.2571], ["H", 0.0, 0.3333, 0.2571], ["Ti", 0.1907, 0.4985, 0.9377], ["O", 0.5838, 0.628, 0.9064], ["O", 0.6531, 0.3229, 0.6347], ["O", 0.1529, 0.7915, 0.6362], ["Ti", 0.6705, 0.1736, 0.9415], ["O", 0.5011, 0.492, 0.6348], ["O", 0.0712, 0.4332, 0.7954], ["O", 0.8127, 0.9169, 0.8537], ["Ti", 0.5204, 0.6672, 0.942], ["Ti", 0.1169, 0.1681, 0.6636], ["Ti", 0.8319, 0.5291, 0.8342], ["O", 0.5396, 0.0425, 0.792], ["O", 0.3725, 0.5068, 0.8022], ["Ga", 0.0966, 0.0522, 0.7309], ["Ti", 0.4365, 0.593, 0.7595], ["O", 0.4928, 0.7398, 0.733], ["O", 0.8285, 0.052, 0.8002], ["O", 0.5326, 0.4996, 0.7555], ["Ti", 0.3205, 0.5144, 0.6619], ["O", 0.9907, 0.193, 0.6845], ["O", 0.1373, 0.8048, 0.6962], ["O", 0.6665, 0.0802, 0.9066], ["O", 0.3667, 0.6369, 0.9149], ["O", 0.2832, 0.0946, 0.7392], ["Ti", 0.6088, 0.3991, 0.776], ["O", 0.1997, 0.394, 0.9042], ["O", 0.9286, 0.347, 0.7359], ["O", 0.7991, 0.641, 0.8606], ["O", 0.4133, 0.1101, 0.8447], ["O", 0.3244, 0.1646, 0.9646], ["O", 0.0176, 0.5095, 0.9646], ["O", 0.1154, 0.6601, 0.7561], ["Ti", 0.7422, 0.756, 0.8776], ["O", 0.8298, 0.1751, 0.6336], ["O", 0.7086, 0.1291, 0.8427], ["O", 0.0049, 0.8572, 0.7444], ["O", 0.4, 0.874, 0.686], ["O", 0.5005, 0.5174, 0.964], ["O", 0.0577, 0.5138, 0.9126], ["Ti", 0.3818, 0.0563, 0.7693], ["O", 0.2513, 0.48, 0.7475], ["Ti", 0.0548, 0.7644, 0.7752], ["Ti", 0.1018, 0.6562, 0.6665], ["Ti", 0.4561, 0.227, 0.8766], ["O", 0.1916, 0.5556, 0.6794], ["O", 0.1476, 0.0525, 0.6917], ["O", 0.779, 0.3449, 0.9149], ["Ti", 0.6764, 0.6586, 0.6614], ["O", 0.7721, 0.2789, 0.6905], ["O", 0.3514, 0.6694, 0.6334], ["O", 0.6295, 0.4632, 0.6838], ["Ti", 0.977, 0.8468, 0.9343], ["O", 0.9501, 0.672, 0.9153], ["O", 0.8095, 0.7609, 0.6898], ["Ti", 0.3908, 0.5264, 0.8842], ["O", 0.4544, 0.1453, 0.912], ["O", 0.419, 0.9744, 0.7356], ["O", 0.444, 0.1587, 0.6852], ["O", 0.8315, 0.5795, 0.7352], ["Ti", 0.0852, 0.4733, 0.758], ["O", 0.3195, 0.3428, 0.6778], ["Ga", 0.1883, 0.4016, 0.8195], ["Ti", 0.3109, 0.9946, 0.7029], ["O", 0.8062, 0.1635, 0.9636], ["O", 0.4984, 0.6564, 0.676], ["O", 0.2236, 0.9197, 0.7874], ["O", 0.5722, 0.7693, 0.7876], ["O", 0.804, 0.659, 0.6345], ["O", 0.6588, 0.8107, 0.6345], ["O", 0.8557, 0.6621, 0.9638], ["Ti", 0.5398, 0.9086, 0.7173], ["O", 0.1843, 0.8555, 0.9639], ["O", 0.9854, 0.9707, 0.9641], ["O", 0.7004, 0.0367, 0.7412], ["O", 0.9883, 0.1301, 0.7395], ["O", 0.722, 0.3609, 0.8067], ["O", 0.8497, 0.8523, 0.9097], ["Ti", 0.8832, 0.0967, 0.8371], ["O", 0.0179, 0.0308, 0.6352], ["O", 0.656, 0.5516, 0.8085], ["O", 0.5392, 0.6654, 0.8553], ["O", 0.9516, 0.6608, 0.8067], ["Ti", 0.4648, 0.309, 0.6623], ["O", 0.6444, 0.3156, 0.8629], ["Ti", 0.7527, 0.2259, 0.8813], ["O", 0.2384, 0.5099, 0.8548], ["Ti", 0.0696, 0.4289, 0.8786], ["O", 0.3383, 0.6534, 0.9647], ["O", 0.5158, 0.9837, 0.6332], ["O", 0.4555, 0.2334, 0.79], ["Ti", 0.5844, 0.1792, 0.8237], ["O", 0.6651, 0.9549, 0.6858], ["Ti", 0.9368, 0.7269, 0.7098], ["Ti", 0.5528, 0.6368, 0.8167], ["O", 0.9823, 0.4891, 0.6357], ["O", 0.1783, 0.3447, 0.6347], ["Ti", 0.8867, 0.5209, 0.9372], ["O", 0.1654, 0.3563, 0.9639], ["O", 0.9292, 0.2344, 0.877], ["O", 0.6905, 0.344, 0.964], ["O", 0.0773, 0.2156, 0.8314], ["Ga", 0.8137, 0.3165, 0.6518], ["Ti", 0.7388, 0.4146, 0.7104], ["Ti", 0.8765, 0.1759, 0.718], ["O", 0.3342, 0.1832, 0.6341], ["Ga", 0.6627, 0.9723, 0.7802], ["O", 0.1558, 0.9748, 0.9172], ["Ti", 0.3084, 0.0268, 0.9401], ["Ti", 0.5248, 0.8566, 0.6581], ["O", 0.923, 0.5708, 0.6854], ["O", 0.4053, 0.3659, 0.8758], ["O", 0.634, 0.3154, 0.7428], ["O", 0.4989, 0.0306, 0.9631], ["O", 0.6492, 0.8218, 0.9633], ["O", 0.9395, 0.4693, 0.8552]]}, "definitions": "The barrier for holes is the channel's valence edge less the insulator's, and that for electrons is the insulator's conduction edge less the channel's. By our own rule, the glass's valence edge passes over one filled level for every 20 anions, which in oxides usually puts it 0.2 to 0.7 eV under the highest, and with nitrogen can put it further. Its conduction edge passes over up to as many empty levels that are spread over fewer than ten atoms.", "run_times": ["r²SCAN and HSE06 on the channel's crystal (8 atoms): 8 s on 16 vCPUs (Intel Xeon).", "melt, quench and vibrations of the glass with PET-MAD, 6 runs (106 atoms): 951 to 2,328 s each on 4 vCPUs (AMD EPYC, Intel Xeon).", "r²SCAN relaxation of the glass in the DFT code, 6 runs (106 atoms): 289 to 1,192 s each on 16 vCPUs (AMD EPYC, Intel Xeon).", "levels of the glass in the DFT code, once with HSE06 and twice with dielectric-dependent PBE0, 6 runs (106 atoms): 273 to 682 s each on 16 vCPUs (AMD EPYC, Intel Xeon).", "melt and quench of the insulator on the channel with PET-MAD, 10 runs (283 atoms): 1,093 to 3,606 s each on 16 vCPUs (AMD EPYC).", "r²SCAN relaxation of the stack in the DFT code, 10 runs (379 atoms): 223 to 860 s each on 16 vCPUs (Intel Xeon)."]}